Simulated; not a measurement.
{"formula": "KRaGdWO6", "space_group": "F-43m", "property": "electric field gradients and quadrupole couplings", "method": {"name": "r²SCAN", "program": "dft", "known_error": "In our tests on 74 crystals, none a known magnet or with a U, 83 quadrupole couplings lay typically 10% from the measured ones, but small ones can be far off, and in four salts with nearly degenerate d orbitals Fe's Mössbauer splittings were mostly 1.6 to 3 times too large."}, "notes": ["The gradients are for atoms at rest. Vzz is the tensor's principal value of largest size. A coupling is the size of eQVzz/h, for the isotope's tabulated quadrupole moment Q (Stone, IAEA, INDC(NDS)-0833, 2021).", "Spin–orbit coupling is left out, which can move the gradients at and beside Gd and W. In our tests it moved some heavy elements' by next to nothing, and Bi's in Bi₂Se₃ by over half.", "The gradients are those of the magnetic state, whose order, uneven filling of the orbitals or slight distortion can give a site a gradient or an asymmetry that the structure's symmetry forbids. Where it makes a site's atoms differ, the largest is given. An NQR line leaves out the hyperfine field of that order, which would split it.", "The remaining notes are on the crystal's structure and ground state.", "Nearly all the compounds of Ra from which the hull is built are copies of like elements' compounds, so a missing competing phase is likelier than usual.", "The gap in r²SCAN is typically 20 to 30% too narrow, by our tests.", "r²SCAN can choose the wrong magnetic order, or give one to a crystal that really has none."], "caution": "The crystal's structure or ground state is in some doubt; see the notes after the results.", "values": {"sites": {"K": {"Vzz_1e21_V_per_m2": 0.0}, "Ra": {"Vzz_1e21_V_per_m2": 0.0}, "Gd": {"Vzz_1e21_V_per_m2": 0.0}, "W": {"Vzz_1e21_V_per_m2": 0.0}, "O": {"Vzz_1e21_V_per_m2": -1.17, "asymmetry": 0.44, "Vzz_axis": "along ⟨110⟩", "isotope": "17O", "quadrupole_coupling_size_MHz": 0.725, "highest_NQR_line_MHz": 0.21}}}, "structure": {"cell": {"a": 8.445}, "sites": [["K", "4a", 0, 0, 0], ["Ra", "4b", 0.5, 0.5, 0.5], ["Gd", "4c", 0.25, 0.25, 0.25], ["W", "4d", 0.75, 0.75, 0.75], ["O", "24g", 0.5215, 0.25, 0.25]], "relaxed_in": "r²SCAN", "starting_structure": "a guess, made by putting other elements into another crystal's structure, with its cell estimated from like compounds, by learned potentials and a fit to DFT's volumes"}, "ground_state": {"method": "r²SCAN", "program": "dft", "energy_above_hull_meV_per_atom": 0, "magnetic_order": "ferromagnetic", "kind_of_order_is_decided_in_this_method": false}, "notes_on_the_results": {"notes": ["By Löwdin's projections, O's p orbital along the axis of Vzz holds 1.70 electrons, and the two across it 1.64 each on average. These counts move charge from anions to cations, so they compare only between sites with like neighbours, and to about 0.03 electron. In our tests an imbalance of under 0.2 electron followed the gradient poorly.", "The remaining notes are on the crystal's structure and ground state.", "The magnetic order is undecided, since the lowest states are too close to rank with confidence.", "The gap depends on the order: in r²SCAN and on the same k-points, another state, with opposed spins and no net moment, has a gap that is 0.08 eV wider."]}, "run_times": {"this_property": ["r²SCAN single point with electric field gradients (10 atoms, 8×8×8 k-mesh, spin-polarised): 59 s on 4 vCPUs (Intel Xeon).", "r²SCAN single point (10 atoms, 8×8×8 k-mesh, spin-polarised): 85 s on 4 vCPUs (Intel Xeon).", "Together these used 9.6 vCPU-minutes."]}}